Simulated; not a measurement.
{"formula": "PbIn2I2Cl2", "space_group": "C2/m", "property": "band gap", "method": {"name": "HSE06, without phonons or spin–orbit coupling, but for the values that name the coupling", "program": "dft", "known_error": "In our tests on ten halides of Tl or Pb, HSE06 without spin–orbit coupling missed the measured gap by 0.3 eV on average, either way."}, "notes": ["HSE06's band edges were sought on its k-mesh, at points where the ground state's bands lie at or near their edges, and where its own levels pointed to a narrower gap. So a place that symmetry doesn't fix is usually taken from those bands, and is only rough.", "The change that spin–orbit coupling makes to the gap is from HSE06 made self-consistent with it.", "In our tests on five halides of Tl or Pb, HSE06's gap with the coupling was 0.4 to 1.0 eV narrower than the measured one.", "Coordinates of k are in the reciprocal axes of the conventional cell."], "structure": {"cell": {"a": 15.828, "b": 4.358, "c": 7.55, "beta": 110.89}, "sites": [["Pb", "2a", 0, 0, 0], ["In", "4i", 0.1271, 0, 0.5761], ["I", "4i", 0.2139, 0, 0.2216], ["Cl", "4i", 0.4884, 0, 0.2442]], "relaxed_in": "r²SCAN+rVV10", "starting_structure": "a calculated one from the Alexandria database"}, "values": {"band_gap_eV": 1.88, "gap_type": "indirect", "valence_top_at": "near k = (0.18, 0.05, 0.33)", "conduction_bottom_at": "near k = (0.06, 0, −0.09)", "least_direct_gap_eV": 1.97, "least_direct_gap_at": "near k = (0.25, 0, 0.22)", "band_gap_with_spin_orbit_eV": 1.67, "least_direct_gap_with_spin_orbit_eV": 1.71}, "ground_state": {"method": "r²SCAN+rVV10", "program": "dft", "energy_above_hull_meV_per_atom": 72, "band_gap_eV": 1.56, "band_gap_with_spin_orbit_eV": 1.37, "magnetic_order": "none"}, "notes_on_the_results": {"notes": ["At their nearest, the two edges' k-points lie 0.28 Å⁻¹ apart."]}, "run_times": {"this_property": ["HSE06 single point with band energies, 2 runs (7 atoms): 18 s (16 k-points, bands at 5 k-points) and 22 s (48 k-points, bands at 9 k-points) on 16 vCPUs (Intel Xeon).", "HSE06+SOC single point with band energies (7 atoms, 16 k-points, bands at 5 k-points): 2.1 min on 16 vCPUs (Intel Xeon).", "Together these used 44 vCPU-minutes."]}}